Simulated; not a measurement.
{"formula": "CsSnI3", "space_group": "Pnma", "property": "relaxed structure and ground state", "method": {"name": "LDA", "program": "dft", "in_general": "The crystal is relaxed with density functional theory in a plane-wave PAW code, using LDA, the local density approximation, with spin. DFT starts from a learned potential's guess (PET-MAD or PET-OMat) where that lies near the starting structure, and from the starting structure too where the guess goes far. A few collinear magnetic orders are tried wherever a moment survives, and the relaxation keeps the starting symmetry unless such an order lowers it. All this is at 0 K, for perfectly ordered crystals, without zero-point energy, spin–orbit coupling, a Hubbard U or long-range dispersion forces.", "caveats": ["Spin–orbit coupling, which is left out, may narrow this gap. In our tests on 207 iodides, pooled over methods from PBE and r²SCAN to hybrids and G₀W₀, it took 0.2 eV off the gap in the median, and up to 0.5.", "Its PAW files were made for PBE, and in tests two programs' LDA formation energies typically differed by 0.01 eV per atom, and by 0.02 in oxides.", "Two forms have this group. This is the yellow one, and the black perovskite is calculated apart."]}, "structure": {"cell": {"a": 10.127, "b": 4.607, "c": 17.179}, "sites": [["Cs", "4c", 0.0849, 0.25, 0.1709], ["Sn", "4c", 0.3421, 0.25, 0.9394], ["I", "4c", 0.2006, 0.25, 0.7874], ["I", "4c", 0.3402, 0.25, 0.4998], ["I", "4c", 0.4654, 0.25, 0.1169]], "relaxed_in": "LDA", "starting_structure": "a measured one from the Crystallography Open Database", "before_relaxation": {"space_group": "Pnma", "cell": {"a": 10.349, "b": 4.763, "c": 17.684}, "sites": [["Cs", "4c", 0.0862, 0.25, 0.1696], ["Sn", "4c", 0.343, 0.25, 0.937], ["I", "4c", 0.204, 0.25, 0.7913], ["I", "4c", 0.3334, 0.25, 0.4993], ["I", "4c", 0.4694, 0.25, 0.1182]]}}, "values": {"volume_Å3_per_atom": 40.08, "density_g_per_cm3": 5.24, "formation_energy_eV_per_atom": -0.949, "band_gap_eV": 1.84, "least_direct_gap_eV": 1.91, "magnetic_order": "none"}, "measured": ["Measured at 300 K: a = 10.349 Å, b = 4.763 Å and c = 17.684 Å (Chung et al., Journal of the American Chemical Society, 2012; COD 4117956). The relaxed volume is 8.1% smaller. In the measured cell, the relaxed fractional coordinates put every atom within 0.08 Å of its measured place."], "notes_on_the_results": {"notes": ["Relaxed CsSnI₃: space group Pnma, 20 atoms in the primitive cell, 40.08 Å³ per atom, 5.24 g/cm³", "Neighbours: Cs has 9 I at 3.75 to 3.96 Å. Sn has 6 I at 2.98 to 3.30 Å [SnI₆ octahedron, uneven bonds, angles 85 to 95°]. I1 has 1 Sn at 2.98 Å and 4 Cs (2 at 3.75 and 2 at 3.77 Å). I2 has 2 Sn at 3.13 Å (95° apart) and 3 Cs (2 at 3.81 and 1 at 3.84 Å). I3 has 3 Sn (2 at 3.17 and 1 at 3.30 Å) and 2 Cs at 3.84 and 3.96 Å.", "Formation energy: −0.949 eV per atom, from bcc Cs (space group Im-3m), white Sn (space group I4_1/amd; LDA puts this form 18 meV per atom lower than grey Sn) and solid I₂ (space group Cmce).", "Magnetism: no moments survive from a start with parallel spins.", "Band gap (LDA): 1.84 eV, indirect, from a point near k = (0, 0.17, 0) to the zone-boundary point k = (0.5, 0, 0.5). The least direct gap is 1.91 eV, at a point near k = (0.39, 0, 0). Spin–orbit coupling, which is left out, may narrow this gap. In our tests on 207 iodides, pooled over methods from PBE and r²SCAN to hybrids and G₀W₀, it took 0.2 eV off the gap in the median, and up to 0.5. Here k is in the reciprocal axes of the conventional cell."]}, "run_times": {"this_calculation": ["LDA single point (20 atoms, 12 k-points, spin-polarised): 63 s on 4 vCPUs (Intel Xeon).", "LDA relaxation (20 atoms, 12 k-points, 7 steps): 89 s on 4 vCPUs (Intel Xeon).", "LDA relaxation (20 atoms, 60 k-points, 2 steps): 36 s on 16 vCPUs (Intel Xeon).", "LDA single point with band energies (20 atoms, 12 k-points, bands at 38 k-points): 18 s on 16 vCPUs (Intel Xeon).", "LDA single point with band energies, 2 runs (20 atoms, 12 k-points): 22 s (bands at 20 k-points) and 33 s (bands at 7 k-points) on 4 vCPUs.", "Together these used 28 vCPU-minutes."]}}